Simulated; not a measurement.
{"formula": "Rb2AuO2", "space_group": "I4/mmm", "property": "band gap and magnetic moments under pressure", "method": {"name": "r²SCAN+rVV10, from cells of slightly less and more volume with the shape and atoms relaxed, at 0 K", "program": "dft", "known_error": "In our tests of r²SCAN on nine mostly stiff crystals without moments, the gap's dE/d ln V was on average 1.0 eV from the measured one and its dE/dP 7 meV per GPa, though a soft crystal's error per GPa can be many times that, and those tests say nothing of a magnet's slopes."}, "notes": ["The slopes leave out spin–orbit coupling, which can change them.", "The remaining notes are on the crystal's structure and ground state.", "Where the moments lie on non-metals, the gap in r²SCAN+rVV10 can be far narrower than a hybrid functional's.", "r²SCAN+rVV10 can choose the wrong magnetic order, or give one to a crystal that really has none."], "caution": "Some of these results are doubtful; see the notes after them.", "values": {"gap_slope_with_pressure_meV_per_GPa": -11.1, "gap_slope_with_log_volume_eV": 0.34, "least_direct_gap_slope_with_log_volume_eV": 0.03, "log_moment_slope_with_log_volume": 0.23, "hydrostatic_bulk_modulus_GPa": 30.8}, "structure": {"cell": {"a": 4.106, "c": 13.684}, "sites": [["Rb", "4e", 0, 0, 0.3451], ["Au", "2a", 0, 0, 0], ["O", "4e", 0, 0, 0.14]], "relaxed_in": "r²SCAN+rVV10", "starting_structure": "a calculated one from the Alexandria database"}, "ground_state": {"method": "r²SCAN+rVV10", "program": "dft", "energy_above_hull_meV_per_atom": 37, "band_gap_eV": 0.31, "band_gap_with_spin_orbit_eV": 0.35, "magnetic_order": "antiferromagnetic"}, "notes_on_the_results": {"notes": ["With 1% less and more volume (steps of 0.01 in ln V), and the shape and atoms relaxed, in the same magnetic order, the pressure changes by +0.32 and −0.30 GPa, which is a bulk modulus of 30.8 GPa. Each 1% of volume changes a by 0.42% and c by 0.17%.", "The r²SCAN+rVV10 gap changes by −4 meV when squeezed and by +3 meV when stretched, so dE/d ln V is 0.34 eV and dE/dP is −11.1 meV per GPa.", "The least direct gap changes by 0 meV when squeezed and by 0 meV when stretched, so its dE/d ln V is 0.03 eV and its dE/dP is −0.9 meV per GPa.", "The integral of the spin density's size, which is 0.23 μB per atom, changes by −0.24% when squeezed and by +0.23% when stretched, so d ln m/d ln V is 0.23.", "A slope of under 1 eV in the volume is within the method's error, so even its sign is unsure.", "The remaining notes are on the crystal's structure and ground state.", "In its magnetic order, a distortion strains the crystal by up to 2.3%, which is averaged out in the structure that is given."]}, "run_times": {"this_property": ["r²SCAN+rVV10 relaxation in a fixed cell, 7 runs (10 atoms, 200 k-points, spin-polarised): from 13 s (1 step) to 27 s (3 steps) on 16 vCPUs (Intel Xeon), summing to 2.1 min.", "r²SCAN+rVV10 single point with band energies, 3 runs (10 atoms, 200 k-points, bands at 48 k-points, spin-polarised): 18 to 20 s each on 16 vCPUs (Intel Xeon), summing to 57 s.", "Together these used 50 vCPU-minutes."]}}